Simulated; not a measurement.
{"formula": "Y3CuGeSe7", "space_group": "P6_3", "property": "point defect", "of": {"defect": "Zr on Y's site"}, "method": {"name": "r²SCAN supercell at one k-point, searched from several starting structures in PBEsol, corrected for its size, and set against HSE06's band edges", "program": "VASP 6.6.1, with our DFT code for the band edges and the permittivity, and pydefect 0.10.1 for the correction"}, "notes": ["Charges from +1 to −1 were calculated, in a supercell of 48 atoms whose images lie 10.3 Å apart. There, at one mean-value k-point, away from Γ, VASP relaxed eleven defect structures with PBEsol, and then, with r²SCAN, the best at each charge that the defect held. A relaxation stops, often at its first step in the second functional, once it is predicted to gain under 4 meV more in the first or 8 meV in the second, and that gain is counted. One that runs out of steps may have up to 50 meV left. The size correction (after Kumagai and Oba) uses a static permittivity of 16.2 to 16.9 by axis.", "The remaining notes are on the crystal's structure and ground state.", "r²SCAN puts Cu's and Ag's filled d levels too high, so such a compound's gap is typically 0.6 to 1.1 eV too narrow, and can close."], "caution": "Some of these results are doubtful; see the notes after them.", "structure": {"cell": {"a": 10.267, "c": 6.18}, "sites": [["Y", "6c", 0.1406, 0.3573, 0], ["Cu", "2a", 0, 0, 0.4282], ["Ge", "2b", "1/3", "2/3", 0.5832], ["Se", "2b", "1/3", "2/3", 0.2038], ["Se", "6c", 0.0938, 0.5724, 0.7456], ["Se", "6c", 0.1064, 0.2615, 0.4491]], "relaxed_in": "r²SCAN", "starting_structure": "a calculated one from the Materials Project"}, "values": {"host_band_gap_eV": 2.06, "stable_charges": [1, 0], "transition_levels": [{"charges": "+1/0", "above_valence_band_eV": 1.65, "below_conduction_band_eV": 0.41}], "formation_energy_with_fermi_level_at_valence_band_top_eV": {"+1": -0.17, "0": 1.48, "-1": 3.72}, "formation_energy_with_fermi_level_in_mid_gap_eV": 0.86, "growth_for_these_energies": {"favours_the_defect": "most", "chemical_potentials_from_elements_at_0_K_eV": {"Zr": -3.78, "Y": -4.78}, "in_equilibrium_with": ["the phases into which the crystal would decompose, in its place", "elemental Ge", "solid GeSe₂ from the Materials Project", "solid Y₂Se₃ from the Materials Project", "solid ZrSe₂ from the Materials Project"]}, "unpaired_electrons": {"+1": 0, "0": 1}, "capture_of_a_carrier": {"charge_before": 0, "captures": "hole", "zero_phonon_line_eV": 1.65, "relaxation_energy_eV": 0.24, "mean_phonon_energy_meV": 19, "huang_rhys_factor": 12.3, "classical_barrier_to_nonradiative_capture_eV": 2.1, "emission_peak_if_radiative_eV": 1.41, "emission_width_at_300_K_eV": 0.27}}, "ground_state": {"method": "r²SCAN", "program": "our DFT code", "energy_above_hull_meV_per_atom": 9, "magnetic_order": "none"}, "notes_on_the_results": {"notes": ["Aligned by the mean electrostatic potential, HSE06's valence-band top lies 0.40 eV below r²SCAN's, and its conduction-band bottom 0.17 eV above r²SCAN's, whose gap is 1.49 eV with the supercell's settings. Unless it is said below, a deep level stays put while those edges move, so its depth changes by that edge's shift.", "No negative state was found to be stable in the gap (though the crossing (0/−1) lies only 0.18 eV inside the conduction band).", "At a charge of +1, it has 7 Se at 2.69 to 3.15 Å and 1 Cu at 3.07 Å, where Y had 7 Se at 2.85 to 3.22 Å and 1 Cu at 3.23 Å. At a charge of 0, with one unpaired electron and 73% of the atoms' spin on one Zr, it has 7 Se at 2.80 to 3.18 Å and 1 Cu at 3.22 Å, where Y had 7 Se at 2.85 to 3.22 Å and 1 Cu at 3.23 Å.", "These energies put the crystal 9 meV per atom above its competing phases of other formulas, which is within the functional's error, so it is taken as level with them, which narrows the chemical potentials' range or fixes them.", "At a charge of 0 the defect can capture a hole from the valence-band top, which frees 1.65 eV. The atoms then move, by 2.5 amu^½ Å in mass-weighted distance, and give 0.24 eV to phonons, so the emission peaks at 1.41 eV. Of that relaxation, 0.10 eV is the correction for the cell's size, mostly for the ions' polarisation beyond it. The motion and its forces are only those within the cell. By the forces that set off that motion, the phonons' mean energy is 19 meV, and so the Huang–Rhys factor is 12. That makes the band 0.16 eV wide at half its height in the cold, and 0.27 eV at 300 K. The two states' parabolas cross 2.1 eV up, which is the classical barrier to capture without light. Any error in HSE06's gap passes into these energies. Stiff modes rule the phonons' mean energy, so the Huang–Rhys factor is a lower bound. In our tests in GaN, this method's emission peaks were 0.15 to 0.9 eV too low.", "Where Zr has a partly filled d or f shell, its levels are less sure, since r²SCAN misplaces such a shell. At a charge of −1 the extra electrons spread widely from each of the search's usual starting structures that settled in PBEsol, whose conduction band lies too low. So four distorted starting structures were relaxed again at a k-point where that band lies 0.28 eV higher. None gave a settled structure with those electrons localised in the gap. A DX centre isn't ruled out.", "With the Fermi level less than 0.17 eV above the valence-band top its energy is below zero, so it would form until it had pushed the Fermi level back.", "At a charge of −1, where it isn't stable, the last carriers may be the band's own, which only so small a cell holds near the defect. Only the nearest neighbours are listed, so longer bonds may be left out."], "on_the_method": {"known_error": "Twenty donors' levels were 0.15 eV from measured ones on average, but the seven deeper than 0.1 eV were 0.4 off and the worst 1.4; formation energies were 0.5 eV off for Schottky and Frenkel pairs, nearly all in halides, and a like calculation of neutral oxygen vacancies was 0.8 eV off."}}, "run_times": {"this_property": ["Our DFT code, r²SCAN single point (24 atoms, 36 k-points): 33 s on 4 vCPUs (AMD EPYC).", "Our DFT code, HSE06 single point with band energies (24 atoms, 45 k-points, bands at 2 k-points): 3.8 min on 32 vCPUs (AMD EPYC).", "Our DFT code, r²SCAN single point with band energies (24 atoms, 45 k-points, bands at 4 k-points): 33 s on 4 vCPUs (AMD EPYC).", "Our DFT code, r²SCAN DFPT Γ-point phonons, permittivity and Born charges with their ground state (24 atoms, 45 k-points, further k-points of its own for the field's response): 3.3 min on 16 vCPUs (AMD EPYC).", "pydefect, finite-size charge corrections, 14 runs: 2 s each on 4 vCPUs (Intel Xeon), summing to 28 s.", "Its runs, timed or not, include those on the perfect crystal, and any on an element, but not those behind its hull of competing phases."]}}